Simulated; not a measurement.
{"formula": "Pb4HgBr8", "space_group": "C2/m", "property": "effective masses", "method": {"name": "r²SCAN+rVV10 without spin–orbit coupling or phonons, as the bare bands' conductivity masses, averaged over each edge's carriers at 300 K", "program": "The DFT code and BoltzTraP2 26.3.1"}, "notes": ["A carrier's mass is the harmonic mean over directions.", "The distance to the next band is the least at one k-point, among the states within 0.1 eV of the edge.", "Spin–orbit coupling on its heavy atoms can change the masses markedly.", "Values are capped at 50 mₑ. A heavier mass is only rough, and the interpolation's noise can make it far too light.", "Coordinates of k are in the reciprocal axes of the conventional cell.", "The remaining notes are on the crystal's structure and ground state.", "Without spin–orbit coupling, the gap in r²SCAN+rVV10 of a halide of Tl or Pb is typically about 10% too narrow.", "With spin–orbit coupling a gap in r²SCAN+rVV10 is usually too narrow, so it needn't be nearer the real one than the gap without."], "caution": "Some of these results are doubtful; see the notes after them.", "structure": {"cell": {"a": 23.296, "b": 4.452, "c": 14.242, "beta": 139.94}, "sites": [["Pb", "4i", 0.1454, 0, 0.4584], ["Pb", "4i", 0.3746, 0, 0.2058], ["Hg", "2a", 0, 0, 0], ["Br", "4i", 0.0482, 0, 0.8185], ["Br", "4i", 0.2503, 0, 0.8848], ["Br", "4i", 0.3521, 0, 0.6803], ["Br", "4i", 0.4065, 0, 0.4679]], "relaxed_in": "r²SCAN+rVV10", "starting_structure": "a calculated one from the Alexandria database"}, "values": {"electron_mass_mₑ": 0.69, "electron_masses_by_direction_mₑ": {"along b": 0.4, "at 8° from the normal to the bc plane": 0.71, "at 8° from c": 2.2}, "electron_density_of_states_mass_mₑ": 1.0, "effective_density_of_conduction_states_at_300_K_per_cm3": 2.6e+19, "conduction_bottom_at": "zone-boundary point k = (1, 0, 0)", "distance_to_the_next_conduction_band_eV": 0.34, "hole_mass_mₑ": 4.3, "hole_masses_by_direction_mₑ": {"along b": 1.6, "normal to the ab plane": 17, "along a": "over 50"}, "hole_density_of_states_mass_mₑ": 7.0, "effective_density_of_valence_states_at_300_K_per_cm3": 4.7e+20, "valence_top_at": "near k = (0.11, 0.48, −0.03)", "distance_to_the_next_valence_band_eV": 1.08}, "ground_state": {"method": "r²SCAN+rVV10", "program": "dft", "energy_above_hull_meV_per_atom": 73, "magnetic_order": "none"}, "notes_on_the_results": {"notes": ["Holes, whose edge lies at a point near k = (0.11, 0.48, −0.03): 1.63 mₑ along b, 16.6 normal to the ab plane and 54 along a, with a harmonic mean of 4.34. Their density-of-states mass, with all bands and valleys, is 7.04 mₑ. At the edge's own wavevector, the next band lies 1.25 eV lower. Among the states within 0.1 eV of the edge, that vertical distance falls to about 1.08 eV.", "With spin–orbit coupling the conduction bottom is at Γ, so the electrons' masses may differ from these.", "The remaining notes are on the crystal's structure and ground state.", "The crystal's relaxation moved far from the starting structure."], "on_the_method": {"known_error": "We have no test on bands as narrow as its holes', whose masses depend strongly on the functional, and whose real carriers often hop as small polarons."}}, "run_times": {"this_property": ["r²SCAN+rVV10 single point with band energies, 6 runs (13 atoms, 20 k-points): from 6 s (bands at 31 k-points) to 20 s (bands at 320 k-points) on 16 vCPUs, summing to 78 s.", "r²SCAN+rVV10 single point with band energies (13 atoms, 20 k-points, bands at 2 k-points): 13 s on 4 vCPUs (Intel Xeon).", "BoltzTraP2, band interpolation and Boltzmann transport (13 atoms, 3 bands, 519 irreducible k-points): 11 s on 4 vCPUs (AMD EPYC).", "Together these used 22 vCPU-minutes."]}}